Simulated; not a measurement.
{"formula": "HfAl8", "space_group": "I4/mmm", "property": "plasma frequency and Fermi velocity", "method": {"name": "r²SCAN", "program": "The DFT code and BoltzTraP2 26.3.1", "known_error": "In our tests on 28 metals, its plasma frequencies missed the measured ones by 13% in the median and were mostly too high, most of all in the magnets Fe and FeSn, at 1.7 and 2.6 times the measured."}, "notes": ["BoltzTraP2 interpolated the bands from 2418 irreducible k-points. The sums over the Fermi surface are at 300 K, without spin–orbit coupling. The plasma frequency is Drude's, unscreened. All electrons are taken to have one mean free path λ, which isn't calculated. Correlations that make electrons heavier are left out."], "values": {"plasma_frequency_eV": 5.76, "rms_fermi_velocity_1e5_m_per_s": 6.65, "resistivity_times_mean_free_path_1e-16_ohm_m2": 10.8, "lowest_plasma_frequency_eV": 5.29, "highest_plasma_frequency_eV": 5.98, "resistivity_times_mean_free_path_along_best_axis_1e-16_ohm_m2": 10.1, "resistivity_times_mean_free_path_along_worst_axis_1e-16_ohm_m2": 12.6}, "structure": {"cell": {"a": 8.626, "c": 4.007}, "sites": [["Hf", "2a", 0, 0, 0], ["Al", "8h", 0.3313, 0.3313, 0], ["Al", "8i", 0.3357, 0, 0]], "relaxed_in": "r²SCAN", "starting_structure": "a calculated one from the Alexandria database"}, "ground_state": {"method": "r²SCAN", "program": "dft", "energy_above_hull_meV_per_atom": 102, "magnetic_order": "none"}, "notes_on_the_results": {"notes": ["The plasma frequency is 5.98 eV in the ab plane and 5.29 along c, with a root mean square of 5.76. On their own k-mesh, these sums have 0.48 states per eV and atom at the Fermi level.", "The resistivity times λ is 10.1 × 10⁻¹⁶ Ω m² in the ab plane and 12.6 along c, with a harmonic mean of 10.8."]}, "run_times": {"this_property": ["r²SCAN single point with band energies (9 atoms, 320 k-points, bands at 78 k-points): 15 s on 4 vCPUs (Intel Xeon).", "r²SCAN single point with band energies, 8 runs (9 atoms, 320 k-points): from 5 s (bands at 150 k-points) to 21 s (bands at 2,418 k-points) on 16 vCPUs (AMD EPYC), summing to 70 s.", "BoltzTraP2, band interpolation and Boltzmann transport, 5 runs (9 atoms, 7 bands): from 9 s (78 irreducible k-points) to 42 s (2,418 irreducible k-points) on 4 vCPUs (Intel Xeon), summing to 90 s.", "Together these used 26 vCPU-minutes."]}}